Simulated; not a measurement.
{"formula": "ScBr2Cl", "space_group": "C2/m", "property": "band gap", "method": {"name": "HSE06, without phonons or spin–orbit coupling, but for the values that name the coupling", "program": "dft"}, "notes": ["Coordinates of k are in the reciprocal axes of the conventional cell."], "values": {"band_gap_eV": 4.14, "gap_type": "direct", "valence_top_at": "zone-boundary point k = (0, 1, 0)", "conduction_bottom_at": "zone-boundary point k = (0, 1, 0)", "least_direct_gap_eV": 4.14, "band_gap_with_spin_orbit_eV": 4.1}, "structure": {"cell": {"a": 6.648, "b": 11.205, "c": 6.599, "beta": 109.04}, "sites": [["Sc", "4g", 0, 0.1641, 0], ["Br", "8j", 0.2464, 0.1732, 0.7567], ["Cl", "4i", 0.2103, 0, 0.2276]], "relaxed_in": "r²SCAN+rVV10", "starting_structure": "a calculated one, made by putting other elements into a structure from the Materials Project or the Crystallography Open Database and relaxing it with the learned potential PET-OMat"}, "ground_state": {"method": "r²SCAN+rVV10", "program": "dft", "energy_above_hull_meV_per_atom": 6, "band_gap_eV": 3.2, "magnetic_order": "none"}, "notes_on_the_results": {"notes": ["The gap with spin–orbit coupling is HSE06's, less the 0.04 eV that the coupling takes from the gap in r²SCAN on this structure."], "on_the_method": {"known_error": "In our tests on ten ionic halides to which it gave 4 to 6 eV, HSE06 was 1.1 to 2.6 eV narrower than the measured band gap."}}, "run_times": {"this_property": ["HSE06 single point with band energies (8 atoms, 3×3×3 k-mesh, bands at 5 k-points): 6 s on 16 vCPUs (AMD EPYC).", "r²SCAN single point, 2 runs (8 atoms): 7 s (36 k-points) and 15 s (192 k-points) on 4 vCPUs (Intel Xeon).", "r²SCAN single point with band energies, 2 runs (8 atoms, 36 k-points): 11 s (bands at 5 k-points) and 14 s (bands at 75 k-points) on 4 vCPUs (Intel Xeon).", "r²SCAN+SOC single point with band energies (8 atoms, 36 k-points, with a search for the band edges over many further k-points): 7 s on 16 vCPUs (AMD EPYC).", "Together these used 6.6 vCPU-minutes.", "Of these, the runs added for a study of the band edges with spin–orbit coupling (methods run: r²SCAN, r²SCAN+SOC) used 5.0 vCPU-minutes.", "A calculation may also rest on runs that weren't added for it."]}}